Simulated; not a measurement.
{"formula": "CsOsTaO6", "space_group": "Imma", "property": "relaxed structure and formation energy", "method": {"name": "r²SCAN", "program": "dft", "known_error": "On oxides and halides in our tests, it missed measured formation enthalpies by 0.07 eV per atom and volumes by 1% on average. Its competing phases and elements may have used any of our builds. Put on one zero, their energies agreed within 0.13 meV per atom in nine of ten, but about one magnetic run in fifty ended in another state."}, "notes": ["A learned potential took the relaxation's first steps, and DFT finished it. No distortion of lower symmetry was looked for, except any that an order of spins or orbitals brings, so the crystal may be unstable against one.", "The values with spin–orbit coupling rest on a further run, with no atom moved and the spins started along c. All the others leave it out.", "The hull is built from a list of measured and predicted phases of these elements, in the same method. Most of those were relaxed by a learned potential and then loosely by DFT, which in a few left the potential's cell as it was.", "In our tests the cohesive energies of 22 transition metals missed by 0.4 eV per atom on average, and a compound carries its elements' errors in proportion.", "The states at the Fermi level are averaged over about 0.1 eV.", "A label such as O1 counts that element's sites, in the structure's order.", "The formation energy is relative to bcc Cs, hcp Os, bcc Ta and O₂ molecules.", "Our list of phases has no other structure of this formula, so none was compared.", "Without a U, r²SCAN can turn an insulating oxide or halide with moments into a metal.", "The magnetic orders were compared without spin–orbit coupling, which is strong on Os, and can change which is lowest.", "r²SCAN can give a metal moments that are too large, or that the real one lacks, and can choose the wrong order."], "caution": "Some of these results are doubtful; see the notes after them.", "structure": {"cell": {"a": 7.23, "b": 7.381, "c": 10.348}, "sites": [["Cs", "4e", 0, 0.25, 0.6247], ["Os", "4c", 0.25, 0.25, 0.25], ["Ta", "4a", 0, 0, 0], ["O", "4e", 0, 0.25, 0.3118], ["O", "4e", 0, 0.25, 0.9357], ["O", "16j", 0.1923, 0.0686, 0.1268]], "relaxed_in": "r²SCAN", "before_relaxation": {"source": "a calculated one from the Alexandria database", "space_group": "Imma", "cell": {"a": 7.282, "b": 7.47, "c": 10.458}, "sites": [["Cs", "4e", 0, 0.25, 0.6202], ["Os", "4c", 0.25, 0.25, 0.25], ["Ta", "4a", 0, 0, 0], ["O", "4e", 0, 0.25, 0.2962], ["O", "4e", 0, 0.25, 0.9366], ["O", "16j", 0.1984, 0.0685, 0.1232]]}}, "values": {"formation_energy_eV_per_atom": -2.111, "energy_above_hull_meV_per_atom": 7, "cohesive_energy_eV_per_atom": 5.87, "band_gap_eV": 0.0, "states_at_fermi_level_per_eV_per_atom": 0.49, "unenhanced_sommerfeld_coefficient_mJ_per_K2_per_mol_of_atoms": 1.16, "density_g_per_cm3": 7.22, "volume_Å3_per_atom": 15.34, "magnetic_order": "ferromagnetic", "kind_of_order_is_decided_in_this_method": false, "net_moment_μB_per_formula_unit": 2.0, "formation_energy_with_spin_orbit_eV_per_atom": -2.115, "band_gap_with_spin_orbit_eV": 0.0, "states_at_fermi_level_with_spin_orbit_per_eV_per_atom": 0.5, "dimensions_of_bonding": 3, "is_polar": false, "nearest_neighbours_Å": {"Os–O": 1.9, "Ta–O": 1.96, "Cs–O": 3.22}, "neighbours": {"Cs": "18 O (6 at 3.22 to 3.24 and 12 at 3.67 to 3.75 Å)", "Os": "6 O (4 at 1.90 and 2 at 1.92 Å) [OsO₆ octahedron]", "Ta": "6 O (2 at 1.96 and 4 at 1.98 Å) [TaO₆ octahedron]", "O1": "2 Os at 1.92 Å (141° apart) and 1 Cs at 3.24 Å", "O2": "2 Ta at 1.96 Å (140° apart) and 3 Cs (1 at 3.22 and 2 at 3.67 Å)", "O3": "1 Os at 1.90 Å, 1 Ta at 1.98 Å (Os–O–Ta 141°) and 3 Cs (1 at 3.24, 1 at 3.68 and 1 at 3.75 Å)"}, "shortest_distances_of_other_pairs_Å": {"Os–Os": 3.61, "Os–Ta": 3.66, "Ta–Ta": 3.69}, "lowest_mixture_of_other_formulas": [{"formula": "Cs3Ta5O14", "space_group": "Pbam", "share_of_atoms": 0.489, "formation_energy_eV_per_atom": -2.985, "structure_is_from": "the Materials Project"}, {"formula": "CsOs2O6", "space_group": "Fd-3m", "share_of_atoms": 0.4, "formation_energy_eV_per_atom": -1.361, "structure_is_from": "the Materials Project"}, {"formula": "OsO4", "space_group": "C2/c", "share_of_atoms": 0.111, "formation_energy_eV_per_atom": -1.023, "structure_is_from": "the Materials Project"}], "energy_above_that_mixture_meV_per_atom": 7}, "notes_on_the_results": {"notes": ["Through its 6 O, Os shares corners with 2 Os (Os–O–Os 141°) and 4 Ta. Through its 6 O, Ta shares corners with 4 Os and 2 Ta (Ta–O–Ta 140°). That count leaves out Cs.", "The magnetic order is undecided, since the lowest states are too close to rank with confidence."]}, "run_times": {"relaxation_and_ground_state": ["The learned potential PET-MAD, first guess at the structure, which DFT may not use (18 atoms): 12 s on 4 vCPUs (Intel Xeon).", "r²SCAN single point, 2 runs (18 atoms): 17 s (5×5×5 k-mesh, light settings) and 23 s (45 k-points, spin-polarised) on 4 vCPUs (Intel Xeon).", "r²SCAN single point, 16 runs (spin-polarised): from 11 s (18 atoms, 5×5×5 k-mesh, light settings) to 1.9 min (36 atoms, 192 k-points) on 16 vCPUs (Intel Xeon), summing to 9.1 min.", "r²SCAN relaxation, 2 runs (spin-polarised): 28 s (18 atoms, 5×5×5 k-mesh, 9 steps) and 39 s (36 atoms, 72 k-points, 6 steps) on 16 vCPUs.", "r²SCAN single point with band energies, 2 runs (18 atoms, 384 k-points, spin-polarised): 43 s (bands at 24 k-points) and 61 s (bands at 153 k-points) on 16 vCPUs (Intel Xeon).", "r²SCAN single point with density of states (18 atoms, 4×4×4 k-mesh, 8×8×8 k-mesh for the density of states, spin-polarised): 21 s on 16 vCPUs (Intel Xeon).", "r²SCAN+SOC single point with density of states (18 atoms, 4×4×4 k-mesh, 8×8×8 k-mesh for the density of states): 70 s on 16 vCPUs (Intel Xeon).", "Together these used 3.7 vCPU-hours."]}}